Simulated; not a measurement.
{"formula": "LaY6Ni3", "space_group": "Cmc2_1", "property": "electric field gradients and quadrupole couplings", "method": {"name": "r²SCAN", "program": "our DFT code", "known_error": "In our tests on 74 crystals, none a known magnet or with a U, 83 quadrupole couplings lay typically 10% from the measured ones, but small ones can be far off, and in four salts with nearly degenerate d orbitals Fe's Mössbauer splittings were mostly 1.6 to 3 times too large."}, "notes": ["The gradients are for atoms at rest. Vzz is the tensor's principal value of largest size. A coupling is the size of eQVzz/h, for the isotope's tabulated quadrupole moment Q (Stone, IAEA, INDC(NDS)-0833, 2021). A site's number counts its element's sites in the structure's order.", "The gradients are those of the magnetic state, whose order, uneven filling of the orbitals or slight distortion can give a site a gradient or an asymmetry that the structure's symmetry forbids. Where it makes a site's atoms differ, the largest is given. An NQR line leaves out the hyperfine field of that order, which would split it."], "caution": "Some of these results are doubtful; see the notes after them.", "values": {"sites": {"La": {"Vzz_1e21_V_per_m2": 9.13, "asymmetry": 0.08, "Vzz_axis": "towards a neighbouring Ni", "isotope": "139La", "quadrupole_coupling_size_MHz": 45.5, "highest_NQR_line_MHz": 9.74}, "Y1": {"Vzz_1e21_V_per_m2": -6.54, "asymmetry": 0.87}, "Y2": {"Vzz_1e21_V_per_m2": 6.2, "asymmetry": 0.23}, "Y3": {"Vzz_1e21_V_per_m2": 2.72, "asymmetry": 0.2}, "Y4": {"Vzz_1e21_V_per_m2": -7.57, "asymmetry": 0.4}, "Ni1": {"Vzz_1e21_V_per_m2": 9.25, "asymmetry": 0.87, "isotope": "61Ni", "quadrupole_coupling_size_MHz": 36.2, "highest_NQR_line_MHz": 20.3}, "Ni2": {"Vzz_1e21_V_per_m2": 9.1, "asymmetry": 0.39, "isotope": "61Ni", "quadrupole_coupling_size_MHz": 35.7, "highest_NQR_line_MHz": 18.3}}}, "structure": {"cell": {"a": 11.024, "b": 13.164, "c": 7.088}, "sites": [["La", "4a", 0, 0.1806, 0], ["Y", "4a", 0, 0.2765, 0.4458], ["Y", "4a", 0, 0.4719, 0.1025], ["Y", "8b", 0.17, 0.0396, 0.6094], ["Y", "8b", 0.2233, 0.3104, 0.7577], ["Ni", "4a", 0, 0.0843, 0.3137], ["Ni", "8b", 0.1938, 0.3918, 0.3892]], "relaxed_in": "r²SCAN", "starting_structure": "a calculated one from the Alexandria database"}, "ground_state": {"method": "r²SCAN", "program": "our DFT code", "energy_above_hull_meV_per_atom": 53, "magnetic_order": "ferromagnetic", "kind_of_order_is_decided_in_this_method": false}, "notes_on_the_results": {"notes": ["Among the atoms of La, Vzz lies along 2 different directions.", "The gradient at Ni1 and Ni2 is less sure than the known error says. In our repeats of gradients over 0.3 × 10²¹ V/m² that passed our other checks, our DFT code's and VASP's sizes differed by over a quarter at 17 of 48 sites of Ni and 12 of 44 of Ir, against 4% of all others.", "At Y1, Y2, Y3, Y4, Ni1 and Ni2, a coarser mesh of k-points may change the gradient by up to a quarter, or by 0.04 × 10²¹ V/m² where it is small.", "Where the asymmetry is near 1, Vzz's sign and axis say little.", "The remaining notes are on the crystal's structure and ground state.", "DFT often gives a metal weak moments that the real one lacks, so this one's may not be real."]}, "run_times": {"this_property": ["Our DFT code, r²SCAN single point with electric field gradients, 2 runs (20 atoms, spin-polarised): 4.5 min (180 k-points) and 7.6 min (360 k-points) on 16 vCPUs (Intel Xeon)."]}}